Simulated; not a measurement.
{"formula": "Ca5Si2O8(CO3)", "space_group": "P2_1/c", "property": "point defect", "of": {"defect": "O vacancy", "site": ["O", "4e", 0.0337, 0.1523, 0.6162]}, "method": {"name": "HSE06 supercell at one k-point, with the atoms held where r²SCAN left them after a search in PBEsol, and corrected for its size", "program": "VASP 6.6.1, with our DFT code for the band gap and the permittivities, and pydefect 0.10.1 for the correction", "known_error": "Seven anion vacancies' levels were 0.5 eV from measured ones on average."}, "notes": ["Only the nearest neighbours are listed, so longer bonds may be left out.", "The remaining notes are on the crystal's structure and ground state.", "The gap in r²SCAN is typically 20 to 30% too narrow, by our tests."], "caution": "Some of these results are doubtful; see the notes after them.", "structure": {"cell": {"a": 14.145, "b": 6.687, "c": 10.456, "beta": 101.35}, "sites": [["Ca", "4e", 0.0445, 0.0608, 0.2602], ["Ca", "4e", 0.111, 0.7418, 0.0323], ["Ca", "4e", 0.3262, 0.0082, 0.1333], ["Ca", "4e", 0.3308, 0.0086, 0.5458], ["Ca", "4e", 0.4264, 0.6599, 0.3595], ["Si", "4e", 0.1044, 0.2497, 0.0266], ["Si", "4e", 0.4434, 0.223, 0.3666], ["C", "4e", 0.2196, 0.6994, 0.3114], ["O", "4e", 0.0305, 0.1617, 0.8991], ["O", "4e", 0.0337, 0.1523, 0.6162], ["O", "4e", 0.1288, 0.7181, 0.2924], ["O", "4e", 0.1653, 0.0686, 0.1095], ["O", "4e", 0.17, 0.0766, 0.4769], ["O", "4e", 0.2638, 0.6974, 0.2141], ["O", "4e", 0.2703, 0.688, 0.4289], ["O", "4e", 0.3887, 0.1667, 0.7349], ["O", "4e", 0.4031, 0.505, 0.8607], ["O", "4e", 0.418, 0.1641, 0.9948], ["O", "4e", 0.4406, 0.7415, 0.1265]], "relaxed_in": "r²SCAN", "starting_structure": "a measured one from the Crystallography Open Database"}, "values": {"host_band_gap_eV": 6.39, "stable_charges": [2, 0], "further_charges_may_be_stable": true, "transition_levels": [{"charges": "+2/0", "above_valence_band_eV": 3.43, "below_conduction_band_eV": 2.96}]}, "ground_state": {"method": "r²SCAN", "program": "our DFT code", "energy_above_hull_meV_per_atom": 0, "magnetic_order": "none"}, "notes_on_the_results": {"notes": ["Charges from +2 to 0 were calculated, in a supercell of 152 atoms whose images lie 12.4 Å apart. There, at one mean-value k-point, away from Γ, VASP relaxed about 14 defect structures with PBEsol, and then, with r²SCAN, the best at each charge that the defect held. A relaxation stops, often at its first step in the second functional, once it is predicted to gain under 4 meV more in the first or 8 meV in the second, and that gain is counted. One that runs out of steps may have up to 50 meV left. The size correction (after Kumagai and Oba) uses a static permittivity of 8.6 to 11.8 by axis. Of three sites it is on the one that is lowest at a charge of +2, by 0.05 and 0.83 eV in PBEsol. Its other charges were started only there, and on another site its levels may differ. Of the eleven sites that O has, only three were calculated.", "VASP then ran HSE06 on three of the defect's structures and on the perfect cell, with the atoms held. Those are the states that were stable in r²SCAN or might become so, and the hybrid hasn't tested any other charge. The valence-band top is the perfect cell's highest level, moved by r²SCAN's step from its k-point to the true top, and the gap of 6.4 eV is HSE06's by our DFT code.", "As the Fermi level rises through the gap, the defect's charge goes from +2 to 0. (+2/0) lies 3.43 eV above the valence-band top and 2.96 eV below the conduction-band bottom. It takes more than one electron at once, but there the charge +1 lies 0.06 eV higher, so near that a negative U isn't shown. No negative state was found to be stable in the gap.", "Counting from the valence-band top, the study from r²SCAN's energies, in the same gap, has (+2/+1) at 3.27 eV; (+1/0) at 3.37 eV.", "At a charge of +2, one O atom nearby moves 1.5 Å towards the site, and then has 1 C at 1.32 Å and 1 Si at 1.78 Å. At a charge of 0, its nearest Si (at first 1.64 Å away) moves about 0.2 Å inwards.", "No run was made at a negative charge, since the search stops where PBEsol shows no level of the defect's own for more electrons, so such a state isn't ruled out.", "HSE06 often makes so wide a gap too narrow, by a few tenths of an eV or, in the widest, by over 2 eV, so levels may lie further from one edge or both than is given, and one just inside the true gap may be missed.", "At +2 the search also started with the cation that has lost its O bonded to another anion nearby. The sites were compared without such starts, which only the reported one had. Where that left a charge with several likely forms, r²SCAN relaxed each, and chose among them. A lower form that none of the starts leads to isn't ruled out."]}, "run_times": {"this_property": ["Our DFT code, r²SCAN single point (76 atoms, 12 k-points): 11 s on 16 vCPUs (AMD EPYC).", "Our DFT code, HSE06 single point with band energies (76 atoms, 9 k-points, bands at 1 k-point): 6.3 min on 32 vCPUs (AMD EPYC).", "Our DFT code, r²SCAN single point with band energies (76 atoms, 30 k-points, bands at 4 k-points): 28 s on 16 vCPUs (AMD EPYC).", "Our DFT code, r²SCAN DFPT Γ-point phonons, permittivity and Born charges with their ground state (76 atoms, 12 k-points, further k-points of its own for the field's response): 6.1 min on 16 vCPUs (AMD EPYC).", "pydefect, finite-size charge corrections, 17 runs: 2 to 5 s each on 4 vCPUs, summing to 55 s.", "Its runs, timed or not, include those on the perfect crystal, and the semilocal search for the defect's structures."]}}